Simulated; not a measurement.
{"formula": "CePd2Si", "space_group": "Pnma", "property": "orbital make-up of the electronic states", "method": {"name": "r²SCAN, with Löwdin's projections of the states", "program": "our DFT code", "known_error": "In our tests on 61 crystals, our DFT code and VASP agreed within 0.05 eV on a centre and 1 point on a share nine times in ten, but another choice of orbitals often changes a share by 10 to 60% of itself, and typically moves a centre by 0.1 eV, or by 0.3 for an early metal's d and 0.7 for a metal's p."}, "notes": ["Our DFT code projects the states on free atoms' orbitals, made orthogonal by Löwdin's method, and our own script averages over energy, so counts and shares are approximate.", "A shell's centre is the mean energy of the middle 80% of its filled states, over all its element's atoms, and its marks are the means around their 10% and 90% points. Its count includes its share of the bonds, so a formally empty shell has one too.", "Energies are from the Fermi level, and states are counted down to −12 eV, or −17 for Ce 5d and Si 3p. A shell may have gaps between its marks, so its centre is a mean and needn't be a level. Weight in a distant band can pull a mark far out, and the centre too.", "Densities of states are of both spins, and are converged to about 5%, except beside narrow peaks and in dips. Those at the Fermi level are averaged over about 0.1 eV, so beside a steep edge they take in its tail.", "The rest of the states lies in shells that aren't named, such as most elements' outer s, or in no orbital, as between the atoms. Most metals' empty p shells aren't projected on, so their neighbours' counts and shares take in part of that weight.", "The d shell of Ce is wide enough to take in part of the neighbours' states, so its weight in the filled states and at the Fermi level can be too high.", "These states are calculated without spin–orbit coupling, which would split Ce 4f.", "The remaining notes are on the crystal's structure and ground state.", "r²SCAN leaves the 4f electron of trivalent Ce at the Fermi level, which can make an insulator a metal. A partly filled 4f shell has several states in r²SCAN, and a calculation can end in one that is up to 0.1 eV per atom above the lowest.", "r²SCAN can give a metal moments that are too large, or that the real one lacks, and can choose the wrong order."], "caution": "The crystal's structure or ground state is in some doubt; see the notes after the results.", "values": {"filled_shells": {"Ce 5d": {"electrons_per_atom": 2.1, "centre_eV": -2.9, "lower_mark_eV": -6.6, "upper_mark_eV": -0.5}, "Ce 4f": {"electrons_per_atom": 1.2, "centre_eV": -0.37, "lower_mark_eV": -2.5, "upper_mark_eV": -0.1}, "Pd 4d": {"electrons_per_atom": 9.2, "centre_eV": -3.66, "lower_mark_eV": -5.1, "upper_mark_eV": -2.2}, "Si 3p": {"electrons_per_atom": 2.9, "centre_eV": -3.29, "lower_mark_eV": -5.6, "upper_mark_eV": -0.7}}, "states_at_the_fermi_level_per_eV_per_atom": 0.63, "mean_states_per_eV_per_atom_in_ranges_from_the_fermi_level": {"−1.5 to 0 eV": 0.61, "−0.3 to 0 eV": 1.08, "0 to 0.3 eV": 0.58, "0 to 1.5 eV": 1.32}, "shares_at_the_fermi_level_percent": {"Ce 4f": 41, "Ce 5d": 21, "Si 3p": 16, "Pd 4d": 14, "the rest": 9}, "states_at_the_fermi_level_per_eV_per_atom_of_its_element": {"Ce 5d": 0.52, "Ce 4f": 1.02, "Pd 4d": 0.17, "Si 3p": 0.39}}, "structure": {"cell": {"a": 7.673, "b": 6.84, "c": 5.704}, "sites": [["Ce", "4c", 0.0358, 0.25, 0.1506], ["Pd", "8d", 0.1718, 0.0511, 0.593], ["Si", "4c", 0.3736, 0.25, 0.8461]], "relaxed_in": "r²SCAN", "starting_structure": "a calculated one from the Materials Project"}, "ground_state": {"method": "r²SCAN", "program": "our DFT code", "energy_above_hull_meV_per_atom": 0, "magnetic_order": "antiferromagnetic", "kind_of_order_is_decided_in_this_method": false}, "notes_on_the_results": {"notes": ["Within 1.5 eV of the Fermi level the density of states, per eV and atom and averaged over about 0.1 eV, is highest (4.49) at the upper end of that range. Within 1.5 eV of the Fermi level it is lowest (0.30) at −0.50 eV.", "The remaining notes are on the crystal's structure and ground state.", "The magnetic order is undecided, since the lowest states are too close to rank with confidence."]}, "run_times": {"this_property": ["Our DFT code, r²SCAN single point with density of states, with its SCF unconverged (32 atoms, 90 k-points, 540-point k-mesh for the density of states, spin-polarised): 6.2 min on 16 vCPUs (AMD EPYC).", "Our DFT code, r²SCAN single point with density of states (32 atoms, 90 k-points, 540-point k-mesh for the density of states, spin-polarised): 23 min on 32 vCPUs (AMD EPYC).", "Together these used 14 vCPU-hours."]}}